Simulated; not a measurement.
{"formula": "Y2CoPdO6", "space_group": "P2_1/c", "property": "altermagnetism and spin splitting", "method": {"name": "r²SCAN+U (U = 2.3 eV on Co)", "program": "dft", "known_error": "Its classing of a given order agreed with a second analysis for all 137 antiferromagnets in our tests, so it is as sure as the calculated order and structure."}, "notes": ["These values belong to the calculated collinear order, which may well not be the real one, and another order would have others.", "The remaining notes are on the crystal's structure and ground state.", "In our tests on oxides, the gap in r²SCAN with a U missed measured ones by 0.5 eV on average, and was about as often too wide as too narrow.", "r²SCAN+U can choose the wrong magnetic order, or give one to a crystal that really has none."], "structure": {"cell": {"a": 5.271, "b": 5.704, "c": 9.243, "beta": 124.73}, "sites": [["Y", "4e", 0.2263, 0.0761, 0.7499], ["Co", "2a", 0, 0, 0], ["Pd", "2d", 0.5, 0, 0.5], ["O", "4e", 0.1296, 0.1893, 0.4418], ["O", "4e", 0.2563, 0.6976, 0.4392], ["O", "4e", 0.3711, 0.0459, 0.251]], "relaxed_in": "r²SCAN+U (U = 2.3 eV on Co)", "starting_structure": "a calculated one from the Alexandria database"}, "values": {"is_altermagnet": false, "largest_spin_moment_within_a_sphere_μB": 2.52, "best_other_order_less_best_altermagnet_meV_per_magnetic_atom": -3.1}, "ground_state": {"method": "r²SCAN+U", "program": "dft", "energy_above_hull_meV_per_atom": 21, "magnetic_order": "antiferromagnetic"}, "notes_on_the_results": {"notes": ["In the calculated order, spins are opposed in all of the Co–Co pairs at 5.27 Å and in half at 5.43 Å. The real crystal's pattern can be another.", "It isn't an altermagnet, since a translation takes one spin's atoms to the other's, which makes the two spins' bands the same at every k-point. Of the orders that were searched, the best altermagnet lies 3.1 meV per Co higher. That compares the best order of each sort on the structure and k-points of the search's rougher runs, and so leaves out what each gains by relaxing."]}}